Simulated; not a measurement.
{"formula": "Pd7Ga2Sn", "space_group": "I4/mmm", "property": "orbital make-up of the electronic states", "method": {"name": "r²SCAN, with Löwdin's projections of the states", "program": "our DFT code", "known_error": "In our tests on 61 crystals, our DFT code and VASP agreed within 0.05 eV on a centre and 1 point on a share nine times in ten, but another choice of orbitals often changes a share by 10 to 60% of itself, and typically moves a centre by 0.1 eV, or by 0.3 for an early metal's d and 0.7 for a metal's p."}, "notes": ["Our DFT code projects the states on free atoms' orbitals, made orthogonal by Löwdin's method, and our own script averages over energy, so counts and shares are approximate.", "A shell's centre is the mean energy of the middle 80% of its filled states, over all its element's atoms, and its marks are the means around their 10% and 90% points. Its count includes its share of the bonds, so a formally empty shell has one too.", "Energies are from the Fermi level, and states are counted down to −12 eV, or −17 for Ga 4s, Ga 4p, Sn 5s and Sn 5p. A shell may have gaps between its marks, so its centre is a mean and needn't be a level. Weight in a distant band can pull a mark far out, and the centre too.", "Densities of states are of both spins, and are converged to about 5%, except beside narrow peaks and in dips. Those at the Fermi level are averaged over about 0.1 eV, so beside a steep edge they take in its tail.", "The rest of the states lies in shells that aren't named, such as most elements' outer s, or in no orbital, as between the atoms. Most metals' empty p shells aren't projected on, so their neighbours' counts and shares take in part of that weight.", "These states are calculated without spin–orbit coupling, which would split Sn 5p."], "structure": {"cell": {"a": 4.065, "c": 19.564}, "sites": [["Pd", "2a", 0, 0, 0], ["Pd", "4d", 0, 0.5, 0.25], ["Pd", "8g", 0, 0.5, 0.0994], ["Ga", "4e", 0, 0, 0.1747], ["Sn", "2b", 0, 0, 0.5]], "relaxed_in": "r²SCAN", "starting_structure": "a calculated one from the Alexandria database"}, "values": {"filled_shells": {"Pd 4d": {"electrons_per_atom": 9.3, "centre_eV": -2.93, "lower_mark_eV": -4.7, "upper_mark_eV": -1.4}, "Ga 4s": {"electrons_per_atom": 1.2, "centre_eV": -7.03, "lower_mark_eV": -8.3, "upper_mark_eV": -1.9}, "Ga 4p": {"electrons_per_atom": 2.1, "centre_eV": -3.43, "lower_mark_eV": -5.4, "upper_mark_eV": -0.7}, "Sn 5s": {"electrons_per_atom": 1.4, "centre_eV": -7.88, "lower_mark_eV": -9.5, "upper_mark_eV": -1.3}, "Sn 5p": {"electrons_per_atom": 2.4, "centre_eV": -4.2, "lower_mark_eV": -5.7, "upper_mark_eV": -1.0}}, "states_at_the_fermi_level_per_eV_per_atom": 0.24, "mean_states_per_eV_per_atom_in_ranges_from_the_fermi_level": {"−1.5 to 0 eV": 0.64, "−0.3 to 0 eV": 0.22, "0 to 0.3 eV": 0.23, "0 to 1.5 eV": 0.31}, "shares_at_the_fermi_level_percent": {"Pd 4d": 43, "Ga 4p": 20, "Sn 5p": 15, "Ga 4s": 6, "Sn 5s": 3, "the rest": 13}, "states_at_the_fermi_level_per_eV_per_atom_of_its_element": {"Pd 4d": 0.15, "Ga 4s": 0.073, "Ga 4p": 0.24, "Sn 5s": 0.06, "Sn 5p": 0.35}}, "ground_state": {"method": "r²SCAN", "program": "our DFT code", "energy_above_hull_meV_per_atom": 58, "magnetic_order": "none"}, "notes_on_the_results": {"notes": ["Within 1.5 eV of the Fermi level the density of states, per eV and atom and averaged over about 0.1 eV, is highest (1.33) at the lower end of that range. Within 1.5 eV of the Fermi level it is lowest (0.22) at +0.25 eV."]}, "run_times": {"this_property": ["Our DFT code, r²SCAN single point with density of states (10 atoms, 9×9×9 k-mesh, 17×17×17 k-mesh for the density of states): 27 s on 16 vCPUs (AMD EPYC)."]}}